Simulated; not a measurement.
{"formula": "UHCl2", "space_group": "P6_3/mmc", "property": "band gap", "method": {"name": "HSE06, without phonons or spin–orbit coupling", "program": "dft", "known_error": "We have no test on such magnets, and in our tests on four magnetic dioxides of actinides HSE06 missed the measured gap by 0.3 eV on average."}, "notes": ["Whether the gap is direct is judged in the zone of the magnetic cell, which is twice as large as the crystal's primitive cell and folds its bands.", "Spin–orbit coupling, which is left out, splits a partly filled f shell, and may change this gap markedly.", "The remaining notes are on the crystal's structure and ground state.", "A partly filled 5f shell has several states in r²SCAN, and a calculation can end in one that is up to 0.1 eV per atom above the lowest, with another gap and another ranking of the magnetic orders.", "The ground state's moments on uranium are the spins alone, without the orbital moments that spin–orbit coupling brings. The real moments on uranium, and their order, may be quite different, or they may vanish.", "r²SCAN puts the filled 5f levels of uranium too high and the empty ones too low, so the real gap may be much wider than r²SCAN's, as it was by 1.5 to 2 eV in our tests of three dioxides.", "r²SCAN+rVV10 can choose the wrong magnetic order, or give one to a crystal that really has none."], "caution": "Some of these results are doubtful; see the notes after them.", "values": {"band_gap_eV": 2.56, "gap_type": "indirect", "least_direct_gap_eV": 2.7, "band_gap_with_spin_orbit_eV": null}, "structure": {"cell": {"a": 3.915, "c": 12.89}, "sites": [["U", "2b", 0, 0, 0.25], ["H", "2c", "1/3", "2/3", 0.25], ["Cl", "4f", "1/3", "2/3", 0.6113]], "relaxed_in": "r²SCAN+rVV10", "starting_structure": "a calculated one from the Open Quantum Materials Database"}, "ground_state": {"method": "r²SCAN+rVV10", "program": "dft", "energy_above_hull_meV_per_atom": 19, "band_gap_eV": 1.24, "band_gap_with_spin_orbit_eV": 0.82, "magnetic_order": "antiferromagnetic"}, "notes_on_the_results": {"notes": ["HSE06's state is the lower of two that were found with the d or f orbitals filled differently, by 11 meV per atom.", "HSE06 with spin–orbit coupling isn't set up here for magnets. The change that the coupling makes in r²SCAN+rVV10 would leave a gap of 2.14 eV, but what it does to this partly filled shell there needn't hold in HSE06.", "The remaining notes are on the crystal's structure and ground state.", "In its magnetic order, a distortion strains the crystal by up to 0.2% and shifts atoms by up to 0.02 Å, which is averaged out in the structure that is given."]}, "run_times": {"this_property": ["HSE06 single point with band energies, 2 runs (16 atoms, 30 k-points, bands at 6 k-points, spin-polarised): 5.7 to 8.0 min each on 16 vCPUs (Intel Xeon).", "PBEsol+U single point, 2 runs (16 atoms, 8 k-points, spin-polarised): 13 to 19 s each on 4 vCPUs.", "PBEsol+U search for the lowest filling of the orbitals (16 atoms, 8 k-points, spin-polarised, light settings): 16 s on 4 vCPUs (Intel Xeon Platinum 8488C).", "Together these used 3.7 vCPU-hours."]}}